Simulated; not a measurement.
{"formula": "Eu2YbNbO6", "space_group": "P2_1/c", "property": "electric field gradients and quadrupole couplings", "method": {"name": "r²SCAN", "program": "dft", "known_error": "In our tests on 74 crystals, none a known magnet or with a U, 83 quadrupole couplings lay typically 10% from the measured ones, but small ones can be far off, and in four salts with nearly degenerate d orbitals Fe's Mössbauer splittings were mostly 1.6 to 3 times too large."}, "notes": ["The gradients are for atoms at rest. Vzz is the tensor's principal value of largest size. A coupling is the size of eQVzz/h, for the isotope's tabulated quadrupole moment Q (Stone, IAEA, INDC(NDS)-0833, 2021). A site's number counts its element's sites in the structure's order.", "Spin–orbit coupling is left out, which can move the gradients at and beside Eu and Yb. In our tests it moved some heavy elements' by next to nothing, and Bi's in Bi₂Se₃ by over half.", "We haven't compared a gradient at Eu with measurement, so the known error doesn't cover it.", "The gradients are those of the magnetic state, whose order, uneven filling of the orbitals or slight distortion can give a site a gradient or an asymmetry that the structure's symmetry forbids. Where it makes a site's atoms differ, the largest is given. An NQR line leaves out the hyperfine field of that order, which would split it.", "The remaining notes are on the crystal's structure and ground state.", "r²SCAN can make the volume of a compound of divalent Eu 5% too small. r²SCAN binds trivalent Yb too weakly, by about 0.6 eV for each Yb atom beyond its usual error, and divalent YbCl₂ by 0.4, in our tests against measurement. It also puts Yb's filled 4f levels too high, which narrows the gap of a compound of divalent Yb or closes it.", "r²SCAN puts europium's filled 4f states too high, so the real gap may be much wider than r²SCAN's.", "r²SCAN can choose the wrong magnetic order, or give one to a crystal that really has none."], "caution": "The crystal's structure or ground state is in some doubt; see the notes after the results.", "structure": {"cell": {"a": 5.708, "b": 5.885, "c": 9.944, "beta": 124.91}, "sites": [["Eu", "4e", 0.2629, 0.0522, 0.7482], ["Yb", "2a", 0, 0, 0], ["Nb", "2d", 0.5, 0, 0.5], ["O", "4e", 0.1648, 0.0351, 0.2659], ["O", "4e", 0.2692, 0.6899, 0.0507], ["O", "4e", 0.3717, 0.2199, 0.0572]], "relaxed_in": "r²SCAN", "starting_structure": "a guess, made by putting other elements into another crystal's structure, and relaxing or resizing it with learned potentials"}, "values": {"sites": {"Eu": {"Vzz_1e21_V_per_m2": -11.1, "asymmetry": 0.42, "isotope": "151Eu", "quadrupole_coupling_size_MHz": 243, "highest_NQR_line_MHz": 70.6}, "Yb": {"Vzz_1e21_V_per_m2": null}, "Nb": {"Vzz_1e21_V_per_m2": -2.04, "asymmetry": 0.67, "Vzz_axis": "at 34° to its shortest bond (to O)", "isotope": "93Nb", "quadrupole_coupling_size_MHz": 15.8, "highest_NQR_line_MHz": 2.54}, "O1": {"Vzz_1e21_V_per_m2": 0.57, "asymmetry": 0.6, "isotope": "17O", "quadrupole_coupling_size_MHz": 0.353, "highest_NQR_line_MHz": 0.1}, "O2": {"Vzz_1e21_V_per_m2": 1.5, "asymmetry": 0.13, "isotope": "17O", "quadrupole_coupling_size_MHz": 0.926, "highest_NQR_line_MHz": 0.277}, "O3": {"Vzz_1e21_V_per_m2": 1.42, "asymmetry": 0.69, "isotope": "17O", "quadrupole_coupling_size_MHz": 0.878, "highest_NQR_line_MHz": 0.244}}}, "ground_state": {"method": "r²SCAN", "program": "dft", "energy_above_hull_meV_per_atom": 0, "magnetic_order": "ferrimagnetic", "kind_of_order_is_decided_in_this_method": false}, "notes_on_the_results": {"notes": ["In 10²¹ V/m², Vzz comes out as +4.32 (asymmetry 0.33) at Yb. That isn't given as a value, since the f shell may be partly filled, and this calculation can't be relied on for which of its orbitals are filled.", "By Löwdin's projections, Nb's d orbitals hold 3.06 electrons, and dxy + dx²−y² − (dxz + dyz)/2 − dz² is −0.04, with z along the axis of Vzz. These counts move charge from anions to cations, so they compare only between sites with like neighbours, and to about 0.03 electron. A positive imbalance makes Vzz more positive, but uneven p orbitals, which aren't counted, often outweigh it.", "The remaining notes are on the crystal's structure and ground state.", "The magnetic order is undecided, since the lowest states are too close to rank with confidence."]}, "run_times": {"this_property": ["r²SCAN single point with electric field gradients, with its SCF unconverged, 3 runs (20 atoms, spin-polarised): from 8.2 min (336 k-points) to 50 min (672 k-points) on 16 vCPUs (Intel Xeon), summing to 79 min.", "r²SCAN single point with electric field gradients, 2 runs (20 atoms, spin-polarised): 13 min (336 k-points) and 40 min (672 k-points) on 32 vCPUs (Intel Xeon).", "r²SCAN single point, with its SCF unconverged (20 atoms, 336 k-points, spin-polarised): 12 min on 16 vCPUs (Intel Xeon).", "r²SCAN single point (20 atoms, 336 k-points, spin-polarised): 15 min on 32 vCPUs (Intel Xeon).", "Together these used 61 vCPU-hours."]}}